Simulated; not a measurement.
{"formula": "Y2Fe2Al2C", "space_group": "C2/m", "property": "magnetic ground state among collinear orders", "method": {"name": "r²SCAN", "program": "dft", "known_error": "On metals of V to Ni other than oxides and halides in our tests, it told rightly whether a magnet has a net moment or is an antiferromagnet in 82 of 96, made strong magnets' net moments 14% too large on average, and gave moments to 13 of 22 that have no magnetic order. Its competing phases and elements may have used one too. Put on one zero, their energies agreed within 0.13 meV per atom in nine of ten, but about one magnetic run in fifty ended in another state."}, "notes": ["The moments are spins alone, and a site's is that within a sphere whose radius is about 0.4 of its atom's shortest bond.", "r²SCAN puts the magnetic metals Cr, Fe and Co too low in energy beside many of their compounds, so one that has been made can seem unstable, most of all where that element is among its competing phases.", "r²SCAN can give a metal moments that are too large, or that the real one lacks, and can choose the wrong order."], "caution": "Some of these results are doubtful; see the notes after them.", "values": {"magnetic_order": "antiferromagnetic", "kind_of_order_is_decided_in_this_method": true, "net_moment_μB_per_formula_unit": 0.0, "site_moments_μB": {"Fe": [2.22, -2.22], "Al": [0.06, -0.06]}, "list_of_orders": [{"order": "the ground state's order (spins opposed in none of the Fe–Fe pairs at 2.86 Å, all at 3.65 Å, none at 3.70 Å and 1/5 at 5.96 Å)", "energy_meV_per_magnetic_atom": -123}, {"order": "spins opposed in all of the Fe–Fe pairs at 2.86 Å, all at 3.65 Å, none at 3.70 Å and all at 5.96 Å", "energy_meV_per_magnetic_atom": -117}, {"order": "spins opposed in none of the Fe–Fe pairs at 2.86 Å, all at 3.65 Å, none at 3.70 Å and 2/5 at 5.96 Å", "energy_meV_per_magnetic_atom": -117}, {"order": "spins opposed in all of the Fe–Fe pairs at 2.86 Å, all at 3.65 Å, none at 3.70 Å and 2/5 at 5.96 Å", "energy_meV_per_magnetic_atom": -90}, {"order": "parallel spins (1.7 μB on Fe)", "energy_meV_per_magnetic_atom": 0}]}, "structure": {"cell": {"a": 12.335, "b": 3.615, "c": 7.455, "beta": 133.16}, "sites": [["Y", "4i", 0.4347, 0, 0.1428], ["Fe", "4i", 0.1908, 0, 0.3192], ["Al", "4i", 0.1421, 0, 0.6072], ["C", "2a", 0, 0, 0]], "relaxed_in": "r²SCAN", "starting_structure": "a calculated one, made by putting other elements into a structure from the Materials Project or the Crystallography Open Database and relaxing it with the learned potential PET-OMat"}, "ground_state": {"method": "r²SCAN", "program": "dft", "energy_above_hull_meV_per_atom": 73}, "notes_on_the_results": {"notes": ["By their coarse meshes of k-points, the list's energies can be several meV off.", "The crystal's relaxation moved far from the starting structure.", "Spins are parallel out to 3.62 Å, and opposed in all of the Fe–Fe pairs at 3.76 Å and in all at 5.22 Å. The spins form (1 0 −1) layers 1.9 Å apart, two up and two down.", "This is the lowest state found from 32 collinear starts. The list's distances and energies, per Fe, are from rougher runs with fewer k-points, on one structure from earlier in the search, far from the final one. With the two compared states relaxed and with the full k-points, this state lies 117 meV per Fe below parallel spins. The list leaves out further states, from −27 up."]}}